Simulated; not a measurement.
{"material": "amorphous SiO₂/largely crystalline HfO₂ with an oxide layer of 75% Tc and 25% Te", "family": "dipole layers between amorphous silica and largely crystalline hafnia", "design": {"dopant": "Te", "codopant": "Tc", "share": 75}, "added_cations_1e14_per_cm2": {"Tc": 5.44, "Te": 1.81}, "method": "Learned potentials made this structure. NEP89 quenched the two films, and PET-MAD relaxed them, and then, with every mass set to 25 u, melted the middle of the stack at 5000 K, held it at 3200 K for 4.5 ps, cooled it to 1400 K in 9 ps and then to 100 K, and relaxed it. r²SCAN at 500 eV (PAW, Γ point, dipole correction) then relaxed it for up to 12 steps, towards 0.12 eV/Å. Atoms tagged 0 stayed where the potentials put them, and those tagged 2 moved as one body. The undoped stacks' and crystalline oxides' values were calculated beforehand in the DFT code, with the same PAW files. A threshold shift is the vacuum step of a blank, which is the same stack with a layer of HfO₂, less this stack's. In trials with Tc alone, no chain of bonds joined the silica to the hafnia in 8 of 11 cells. The shift of such a cell is that of two separate faces with the oxide between them, and not of a bonded gate stack.", "check_against_measurements": "This method missed its check: for six elements, differences between mean shifts were 0.32 V off, where 0.25 was allowed and predicting no change gives 0.44. That supports a large change's direction, and not its size. The other quantities are unchecked. No measured shift was compared for Tc. No measured shift was compared for Te.", "limits": "There is no silicon channel, gate metal or fixed charge, and the layer was put at the interface by hand. The potentials have no explicit long-range electrostatics. PET-MAD's energies favour large dipoles more than r²SCAN's do, so it probably exaggerates differences between layers. The slab's free faces can set its gap. The melt's height is fixed by an assumed volume for each oxide, which the added thickness mostly repeats.", "note": "This is one small glass. Its step scatters from glass to glass by 0.6 to 1.2 V, depending on the layer, so only the mean of many is a prediction. A state's shares are as the DFT code divides it among the atoms, and another division would give other shares.", "zero_of_the_shifts": "The blank only adds HfO₂ to HfO₂, which should shift nothing, yet its vacuum step lies 0.26 ± 0.05 V from that of the stack with no layer, for an unknown cause. So the zero of these shifts is unsure by about that much, and those from the blank were mostly more negative than the measured ones.", "r2SCAN": {"vacuum_step_hafnia_less_silica_eV": -0.129, "slab_gap_eV": 1.621, "highest_filled_state_shares": {"O": 0.96, "Si": 0.0, "Hf": 0.03, "Tc": 0.01, "Te": 0.0}, "lowest_empty_state_shares": {"O": 0.47, "Si": 0.0, "Hf": 0.03, "Tc": 0.5, "Te": 0.0}, "threshold_shift_V": -0.325, "largest_force_left_eV_per_angstrom": 0.052, "dopants": {"Tc": {"effective_coordination_number": 4.02, "oxygen_bond_angstrom": 1.729, "share_of_its_oxygens_on_Si": 0.04, "share_of_its_oxygens_on_Hf": 0.48}, "Te": {"effective_coordination_number": 2.86, "oxygen_bond_angstrom": 1.875, "share_of_its_oxygens_on_Si": 0.5, "share_of_its_oxygens_on_Hf": 0.33}}, "Si_O_Si_bridges": 46, "oxygens_on_one_Si": 4, "O_O_bonds": 0}, "structure_from_the_learned_potentials": {"cell_angstrom": [10.5, 10.5, 32.0], "elements": "O O Si Si Si O O O Si O O Si O O Si O Si O Si Si O O O O O Si O Si O O O O Si O Si Si O O Si O O O O Si O O O O O O Si O O Si O O O O O O Si O Si O Si Si O O O Si Si O O O O O O O Hf O O Hf O Hf O Hf Hf O Hf O Hf Hf O O Hf O O O Hf O O O O O O Hf O O Hf O O Hf O O Hf O Hf O Hf O Hf Hf Hf O Hf O Hf O O O Hf O O O O O O O O O Hf O O Hf O O Tc O O O Tc Tc O O O O O O O O O Tc O Te O Tc O O O O Te O Tc O O O O", "tags": "111000111001100110111010000111100000001000100111101011110011111010111000221111211121221112211211222122211221112111112111122122111212121122111112111111111111111111111111111111111", "positions_angstrom": [[3.062, 7.774, 10.297], [8.703, 9.552, 10.942], [0.49, 5.536, 10.804], [5.177, 0.056, 6.898], [10.236, 8.836, 7.284], [8.065, 0.122, 8.597], [10.044, 2.232, 12.294], [1.737, 10.155, 10.476], [7.948, 10.019, 14.112], [1.141, 4.42, 7.678], [4.697, 5.555, 5.717], [0.133, 2.438, 10.786], [8.529, 1.036, 14.098], [2.021, 5.082, 5.313], [1.091, 3.98, 6.111], [1.763, 5.813, 11.789], [7.977, 8.743, 12.138], [6.965, 6.523, 6.861], [9.258, 10.295, 9.625], [4.855, 5.005, 9.53], [0.957, 6.205, 9.402], [5.476, 10.496, 8.461], [8.118, 6.749, 9.278], [4.266, 1.364, 6.499], [8.49, 2.088, 6.868], [3.159, 6.142, 5.843], [2.283, 10.496, 5.527], [5.379, 0.369, 10.01], [9.85, 1.295, 9.931], [1.699, 2.191, 10.508], [5.325, 6.532, 9.948], [9.384, 10.019, 6.488], [2.674, 8.983, 6.041], [4.204, 9.258, 6.619], [2.622, 1.268, 6.511], [8.585, 3.684, 6.524], [8.774, 4.814, 7.705], [2.877, 6.382, 7.43], [2.396, 0.946, 9.717], [6.706, 0.15, 6.292], [2.934, 7.616, 5.159], [1.292, 8.655, 6.873], [9.146, 3.575, 14.339], [8.154, 0.487, 7.019], [1.854, 2.555, 5.933], [7.42, 7.271, 11.717], [3.244, 4.814, 9.405], [8.977, 8.877, 13.488], [5.258, 3.888, 10.664], [9.471, 7.399, 7.091], [6.67, 3.17, 11.057], [7.084, 4.106, 5.934], [5.379, 9.302, 10.641], [8.756, 2.4, 13.259], [3.935, 1.063, 10.151], [4.226, 7.281, 12.263], [10.009, 3.853, 5.678], [5.543, 4.683, 8.081], [0.967, 4.828, 15.833], [9.637, 6.204, 11.364], [8.124, 6.105, 10.761], [9.675, 3.316, 17.222], [2.62, 7.214, 11.811], [2.164, 1.002, 8.071], [4.659, 7.824, 10.737], [2.068, 5.464, 8.494], [7.387, 2.787, 12.483], [6.436, 1.592, 10.474], [7.388, 9.74, 15.605], [8.352, 6.4, 7.723], [6.032, 5.204, 6.607], [10.206, 9.215, 8.865], [9.283, 3.226, 25.196], [1.778, 10.087, 24.577], [9.888, 1.66, 23.367], [7.499, 9.303, 20.254], [2.359, 1.27, 19.542], [6.092, 6.666, 18.493], [3.22, 8.487, 25.026], [1.857, 0.046, 16.674], [7.522, 4.399, 23.097], [2.677, 4.975, 17.736], [9.862, 8.57, 26.841], [5.751, 3.612, 23.802], [1.808, 1.492, 26.502], [2.989, 1.45, 24.839], [8.858, 8.362, 21.611], [4.947, 5.613, 23.911], [3.534, 5.072, 21.194], [4.037, 3.269, 24.992], [8.595, 1.308, 24.991], [0.566, 0.042, 22.856], [5.466, 6.734, 15.779], [6.719, 4.643, 25.737], [5.84, 10.335, 23.875], [4.765, 6.646, 21.365], [9.674, 6.92, 24.955], [7.121, 7.634, 26.767], [5.845, 6.507, 25.816], [4.027, 8.632, 19.276], [9.788, 10.062, 24.701], [1.413, 3.442, 24.703], [1.889, 8.538, 26.656], [6.714, 1.899, 24.314], [5.553, 4.638, 13.902], [0.535, 6.813, 26.416], [1.632, 6.702, 24.717], [2.056, 1.678, 23.046], [6.012, 7.292, 22.811], [2.151, 3.378, 20.983], [1.801, 4.918, 26.725], [3.449, 1.702, 21.442], [10.086, 9.842, 20.804], [4.056, 4.291, 16.25], [8.661, 5.094, 21.552], [9.946, 3.715, 20.86], [8.628, 5.13, 24.957], [2.025, 2.807, 17.505], [0.656, 3.231, 22.648], [1.039, 4.783, 18.787], [1.068, 6.758, 22.673], [2.932, 5.063, 25.017], [0.42, 3.275, 26.397], [5.203, 9.104, 22.169], [8.291, 8.43, 25.362], [9.804, 1.31, 26.684], [4.667, 7.938, 17.601], [10.045, 4.968, 23.178], [7.665, 8.898, 23.159], [7.288, 10.224, 25.36], [3.533, 8.396, 21.158], [9.824, 5.101, 26.737], [7.485, 6.817, 21.491], [5.305, 8.278, 24.579], [7.338, 6.743, 24.367], [0.066, 8.558, 22.819], [3.85, 6.654, 26.077], [4.216, 10.411, 25.264], [4.593, 3.459, 22.008], [7.618, 1.515, 19.424], [0.775, 2.974, 19.472], [4.456, 1.114, 23.08], [9.956, 6.673, 21.306], [0.596, 10.16, 26.29], [6.754, 4.41, 20.368], [6.875, 9.739, 12.886], [2.212, 1.605, 16.164], [3.173, 5.977, 14.263], [7.625, 4.537, 10.709], [3.868, 4.756, 19.255], [0.95, 0.06, 19.77], [6.999, 5.2, 18.841], [6.225, 9.939, 18.185], [3.812, 1.629, 15.604], [0.503, 1.506, 21.189], [3.122, 6.82, 17.247], [1.366, 9.162, 18.952], [8.649, 5.588, 19.013], [7.018, 0.76, 21.933], [1.133, 2.031, 14.919], [2.828, 8.037, 23.125], [6.718, 0.39, 20.283], [2.221, 6.766, 20.99], [5.945, 0.211, 16.52], [2.264, 10.1, 21.405], [9.836, 4.325, 15.868], [1.613, 8.233, 12.572], [4.99, 0.848, 20.254], [3.211, 0.103, 13.028], [2.268, 4.982, 22.931], [1.567, 10.164, 12.472], [6.803, 4.103, 17.584], [4.581, 5.442, 15.013], [0.021, 4.012, 10.493], [8.917, 5.691, 16.138], [4.651, 9.41, 16.18], [0.012, 1.071, 18.661]]}, "structure_after_r2SCAN": {"cell_angstrom": [10.5, 10.5, 32.0], "elements": "O O Si Si Si O O O Si O O Si O O Si O Si O Si Si O O O O O Si O Si O O O O Si O Si Si O O Si O O O O Si O O O O O O Si O O Si O O O O O O Si O Si O Si Si O O O Si Si O O O O O O O Hf O O Hf O Hf O Hf Hf O Hf O Hf Hf O O Hf O O O Hf O O O O O O Hf O O Hf O O Hf O O Hf O Hf O Hf O Hf Hf Hf O Hf O Hf O O O Hf O O O O O O O O O Hf O O Hf O O Tc O O O Tc Tc O O O O O O O O O Tc O Te O Tc O O O O Te O Tc O O O O", "tags": "111000111001100110111010000111100000001000100111101011110011111010111000221111211121221112211211222122211221112111112111122122111212121122111112111111111111111111111111111111111", "positions_angstrom": [[3.025, 7.758, 10.289], [8.705, 9.539, 10.951], [0.49, 5.515, 10.806], [5.177, 0.056, 6.898], [10.236, 8.836, 7.284], [8.065, 0.122, 8.597], [9.905, 2.194, 12.279], [1.75, 10.12, 10.448], [7.766, 9.994, 14.106], [1.141, 4.42, 7.678], [4.697, 5.555, 5.717], [0.093, 2.412, 10.812], [8.356, 1.012, 14.116], [2.021, 5.082, 5.313], [1.091, 3.98, 6.111], [1.759, 5.798, 11.792], [7.936, 8.738, 12.132], [6.965, 6.523, 6.861], [9.251, 10.281, 9.628], [4.84, 5.016, 9.518], [0.944, 6.189, 9.403], [5.476, 10.496, 8.461], [8.118, 6.741, 9.278], [4.266, 1.364, 6.499], [8.49, 2.088, 6.868], [3.159, 6.142, 5.843], [2.283, 10.496, 5.527], [5.354, 0.374, 10.005], [9.852, 1.275, 9.916], [1.666, 2.134, 10.579], [5.299, 6.544, 9.925], [9.384, 10.019, 6.488], [2.674, 8.983, 6.041], [4.204, 9.258, 6.619], [2.622, 1.268, 6.511], [8.585, 3.684, 6.524], [8.774, 4.814, 7.705], [2.877, 6.382, 7.43], [2.38, 0.938, 9.718], [6.706, 0.15, 6.292], [2.934, 7.616, 5.159], [1.292, 8.655, 6.873], [9.011, 3.552, 14.303], [8.154, 0.487, 7.019], [1.854, 2.555, 5.933], [7.413, 7.256, 11.706], [3.233, 4.804, 9.398], [8.849, 8.876, 13.531], [5.234, 3.908, 10.656], [9.471, 7.399, 7.091], [6.626, 3.175, 11.042], [7.084, 4.106, 5.934], [5.336, 9.298, 10.613], [8.62, 2.346, 13.247], [3.919, 1.083, 10.138], [4.206, 7.289, 12.25], [10.009, 3.853, 5.678], [5.543, 4.683, 8.081], [0.633, 4.75, 15.974], [9.633, 6.177, 11.363], [8.123, 6.091, 10.758], [9.245, 3.143, 17.15], [2.601, 7.207, 11.816], [2.164, 1.002, 8.071], [4.62, 7.823, 10.721], [2.068, 5.464, 8.494], [7.259, 2.796, 12.5], [6.416, 1.603, 10.443], [7.104, 9.659, 15.541], [8.352, 6.4, 7.723], [6.032, 5.204, 6.607], [10.206, 9.215, 8.865], [8.881, 2.766, 25.219], [1.375, 9.626, 24.6], [9.517, 1.208, 23.385], [7.095, 8.87, 20.317], [2.0, 0.834, 19.544], [5.647, 6.379, 18.684], [2.818, 8.026, 25.049], [1.51, -0.171, 16.546], [7.108, 3.93, 23.116], [2.298, 4.729, 17.776], [9.46, 8.11, 26.864], [5.348, 3.147, 23.839], [1.406, 1.031, 26.525], [2.587, 0.99, 24.862], [8.484, 7.906, 21.635], [4.541, 5.153, 23.938], [3.147, 4.646, 21.22], [3.635, 2.808, 25.015], [8.192, 0.847, 25.014], [0.185, -0.415, 22.855], [5.238, 6.485, 15.976], [6.316, 4.182, 25.76], [5.435, 9.881, 23.919], [4.367, 6.221, 21.39], [9.272, 6.46, 24.978], [6.718, 7.173, 26.79], [5.443, 6.046, 25.838], [3.64, 8.389, 19.352], [9.386, 9.601, 24.724], [1.01, 2.982, 24.726], [1.487, 8.078, 26.679], [6.309, 1.44, 24.358], [5.107, 4.669, 13.882], [0.132, 6.352, 26.439], [1.229, 6.242, 24.74], [1.674, 1.246, 23.058], [5.621, 6.847, 22.833], [1.768, 2.952, 20.995], [1.398, 4.457, 26.748], [3.07, 1.268, 21.472], [9.706, 9.422, 20.824], [3.494, 4.152, 16.102], [8.254, 4.636, 21.596], [9.551, 3.284, 20.857], [8.226, 4.67, 24.98], [1.679, 2.508, 17.52], [0.264, 2.785, 22.681], [0.65, 4.435, 18.81], [0.675, 6.304, 22.693], [2.529, 4.602, 25.04], [0.018, 2.814, 26.42], [4.812, 8.672, 22.207], [7.888, 7.969, 25.385], [9.402, 0.849, 26.707], [4.352, 7.738, 17.707], [9.631, 4.492, 23.213], [7.275, 8.441, 23.172], [6.885, 9.763, 25.383], [3.128, 7.978, 21.207], [9.422, 4.64, 26.76], [7.103, 6.363, 21.52], [4.902, 7.818, 24.602], [6.933, 6.285, 24.389], [-0.33, 8.102, 22.841], [3.448, 6.193, 26.1], [3.814, 9.95, 25.287], [4.201, 3.023, 22.021], [7.249, 1.077, 19.46], [0.412, 2.63, 19.492], [4.073, 0.685, 23.106], [9.568, 6.2, 21.348], [0.194, 9.699, 26.313], [6.446, 3.997, 20.324], [6.785, 9.73, 12.804], [1.961, 1.393, 16.137], [2.933, 6.268, 14.35], [7.616, 4.523, 10.702], [3.476, 4.352, 19.268], [0.535, -0.282, 19.754], [6.606, 4.919, 18.852], [5.951, 9.509, 18.172], [3.607, 1.396, 15.725], [0.125, 1.079, 21.186], [2.833, 6.565, 17.356], [0.914, 8.789, 18.969], [8.239, 5.364, 18.936], [6.669, 0.361, 21.991], [1.014, 1.91, 14.821], [2.418, 7.597, 23.152], [6.359, -0.025, 20.354], [1.833, 6.334, 21.01], [5.654, -0.062, 16.594], [1.867, 9.67, 21.435], [9.502, 4.254, 15.908], [1.581, 8.24, 12.539], [4.635, 0.422, 20.28], [3.262, 0.035, 12.93], [1.862, 4.527, 22.943], [1.597, 10.156, 12.433], [6.355, 3.924, 17.521], [4.195, 5.421, 15.072], [0.033, 3.985, 10.512], [8.537, 5.591, 16.154], [4.355, 9.175, 16.19], [-0.376, 0.741, 18.642]]}, "run_times": ["melt and quench of 2 cells with the learned potential PET-MAD, 64 runs (177 atoms): 2,347 to 5,969 s each on 4 vCPUs (AMD EPYC, Intel Xeon).", "r²SCAN relaxation, 125 runs (177 atoms): 145 to 1,381 s each on 16 vCPUs (AMD EPYC, Intel Xeon).", "HSE06 single point, 3 runs (177 atoms): 746 to 1,164 s each on 16 vCPUs (AMD EPYC)."]}